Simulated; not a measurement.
{"step": "Si–H + NH₃ → Si–NH₂ + H₂", "site": "a dangling bond on Si, backed by two N and one O", "place": "3.4 Å into the amorphous Si₂N₂O from interface 2, Si(001) under Si₂N₂O", "stack": "Si₂N₂O on Si(001)", "series": ["a molecule that takes the H off one passivated site (at H176, a dangling bond on Si, backed by two N and one O) in a stack of Si₂N₂O on Si(001), by the molecule"], "model": "The clean cell has 244 atoms and is 11.5 × 11.5 Å in the plane. It repeats 18 Å of Si and 10 Å of amorphous Si₂N₂O, with no vacuum. In the plane the Si has r²SCAN's lattice constant (a = 5.444 Å). The film is one small, fully bonded network of about 2.9 g/cm³, which stands in for the glass. The channel's atoms with one, two and three bonds to O or N number 2, 6 and 1 at interface 1, and 2, 6 and 1 at interface 2. The cell is one of 48 networks that were annealed by switching bonds under a model of springs, with eight H atoms on chosen sorts of site. The learned potential PET-MAD relaxed the lowest, and r²SCAN chose among eight for a low energy, a clean gap, a small field in the channel and a usual density. The first choice broke bonds as it aged, and this is a later one. The cell was aged until 47 anneals and pushes with PET-MAD proposed nothing that r²SCAN put 0.01 eV lower. r²SCAN then relaxed its atoms and its period. A real interface has many local structures, and this is only one.", "method": "Plane-wave PAW DFT in our DFT code, with waves that fade out about a cutoff of 510 eV and end at 561, the one k-point (¼, ¼, ¼) and 0.01 eV of Gaussian smearing. A model of springs sketched routes for this step, with its possible partners and the sides from which they meet. PET-MAD and another learned potential followed those, and proposed 4 routes. The meta-GGA r²SCAN took a single point at each one's top, and relaxed the ends of each, with all atoms free in a fixed lattice. It ran a climbing-image nudged elastic band of five inner images on 3 of them, and the one with about the lowest top is given, with a preference for the named bonds and for low ends. That path dipped under an end, so it was run again from the dip. The screened hybrid HSE06 then relaxed that route's ends and band again. The values in the double range-separated hybrid HISS are single points on HSE06's structures. The values in r²SCAN+rVV10 and the GGA RPBE are single points on r²SCAN's structures. The periodic images of each stage's fitted dipole are removed by this study's own model of layered dielectrics. Every functional's start, top and end were solved with a search for lower electronic states. This is one step at one site of one model, and another mechanism can be lower. The energies have no vibrations, tunnelling or temperature.", "known_errors": "Against 10 measured activation energies of H₂'s reaction with dangling bonds and of the H's loss, with zero-point terms, HSE06 was 0.35 eV off on average (16% of their size). That missed our marks, but beat predicting no change between like cases. The others' mean misses were: HISS 0.36 eV (17%), r²SCAN 0.39 eV (18%). At the Si and Ge of a channel, its barriers counted from H₂ in the gas were on average 0.33 eV too low (21%), and its energies to free an H atom 0.48 eV too high (18%). Some of the measured barriers count from H₂ dissolved in the oxide, which could move that first error by 0.1 eV (6%) either way. Those are all in Si, SiGe, SiC or SiO₂, and no other material's, passivant's or step's energy was checked. In 162 cases drawn at random, a wider search from another seed found a top over 0.1 eV lower in r²SCAN for 11, by up to 1.05 eV (65% of its barrier). In 124 cases, VASP's r²SCAN barrier on the same structures differed by 0.01 eV on average (0.9%).", "notes": ["In HSE06 and r²SCAN the step between the relaxed ends differs from its name, as Si4–N246 also breaks."], "conventions": "The reaction energy is the end's less the start's. Each is this route's own local minimum, with the reactants or the products side by side, and their lowest form can lie well under it. Atoms keep their numbers in the clean stack, but for added ones and the site's own H, which follow those, and z runs across the layers. Each near atom is given in one periodic image, so a bond may cross the cell's edge. An IAO charge is an atom's charge in our DFT code's intrinsic atomic orbitals.", "bonds_in_HSE06": {"broken": ["Si4–N246", "Si175–H245", "N246–H249"], "formed": ["Si175–N246", "H245–H249"]}, "barrier_eV": {"HSE06": 2.48, "HISS": 2.66, "r²SCAN": 2.37, "r²SCAN+rVV10": 2.32, "RPBE": 2.31}, "reverse_barrier_eV": {"HSE06": 0.98, "HISS": 1.17, "r²SCAN": 0.96, "r²SCAN+rVV10": 0.95, "RPBE": 0.79}, "reaction_energy_eV": {"HSE06": 1.5, "HISS": 1.49, "r²SCAN": 1.41, "r²SCAN+rVV10": 1.38, "RPBE": 1.51}, "eV over the neutral passivated site alone and NH₃ in the gas": {"start": {"HSE06": 0.72, "HISS": 0.63, "r²SCAN": 0.51, "r²SCAN+rVV10": 0.23, "RPBE": 1.42}, "top": {"HSE06": 3.21, "HISS": 3.29, "r²SCAN": 2.88, "r²SCAN+rVV10": 2.56, "RPBE": 3.72}, "end": {"HSE06": 2.22, "HISS": 2.12, "r²SCAN": 1.92, "r²SCAN+rVV10": 1.61, "RPBE": 2.93}}, "agreement_of_the_functionals": {"spread_of_the_barrier": "0.35 eV, or 14% of HSE06's barrier", "all_give_the_reaction_energy_one_sign": true}, "paths": {"HSE06": {"distance_along_it_angstrom": [0.0, 0.89, 1.79, 2.62, 3.59, 4.64, 5.72], "uncorrected_energy_eV": [0.0, 0.16, 0.47, 0.62, 2.48, 1.69, 1.5], "lengths_angstrom": {"Si4–N246": [1.97, 2.15, 3.06, 3.22, 3.3, 3.48, 3.64], "Si175–H245": [1.44, 1.45, 1.45, 1.48, 1.77, 2.33, 2.45], "Si175–N246": [3.12, 3.02, 2.14, 1.97, 1.83, 1.71, 1.67], "H245–H249": [1.71, 1.75, 2.03, 1.88, 0.93, 0.74, 0.74], "N246–H249": [1.02, 1.01, 1.01, 1.01, 1.39, 1.97, 2.29]}}, "r²SCAN": {"distance_along_it_angstrom": [0.0, 0.93, 1.73, 2.67, 3.52, 4.53, 5.64], "uncorrected_energy_eV": [0.0, 0.24, 0.42, 0.69, 2.36, 1.61, 1.4], "lengths_angstrom": {"Si4–N246": [1.98, 2.28, 3.06, 3.23, 3.28, 3.45, 3.63], "Si175–H245": [1.44, 1.45, 1.45, 1.49, 1.76, 2.32, 2.44], "Si175–N246": [3.12, 2.96, 2.15, 1.96, 1.83, 1.72, 1.67], "H245–H249": [1.71, 1.77, 2.03, 1.77, 0.93, 0.74, 0.73], "N246–H249": [1.02, 1.01, 1.01, 1.01, 1.4, 2.0, 2.28]}}}, "hydrogen's_vibrations_in_r²SCAN": {"moving_atoms_with_all_others_held": ["H245", "H249"], "harmonic_modes_per_cm": {"start": [748, 1073, 1149, 1271, 2480, 3324], "top": ["1131i", 816, 944, 1325, 1694, 2257], "end": [423, 485, 566, 609, 932, 4491]}, "zero_point_energy_to_add_eV": {"barrier": {"H": -0.187, "D": -0.132}, "reverse_barrier": {"H": -0.029, "D": -0.021}, "reaction_energy": {"H": -0.157, "D": -0.111}}}, "rates": {"about": "Estimates as (kT/h) exp(−barrier/kT), with any zero-point term above, and with no entropy or tunnelling. They are for atoms that already lie as at that end, so the supply of a reactant isn't in them. A barrier under 0.15 eV has none, nor has a path with no top between its ends, or an end that is held or that lies over a dip. The isotope ratio is from the harmonic partition functions of the modes above. An error of 0.1 eV is a factor of 18 at 125 °C, and of 6 at 400 °C.", "forward at 125 °C": {"log10_per_second": {"HSE06": -16.1, "HISS": -18.4, "r²SCAN": -14.7, "r²SCAN+rVV10": -14.1, "RPBE": -14.0}, "spread_in_decades": 4.4, "rate_over_that_with_D_for_every_moving_H": 5.0}, "forward at 400 °C": {"log10_per_second": {"HSE06": -4.0, "HISS": -5.4, "r²SCAN": -3.2, "r²SCAN+rVV10": -2.8, "RPBE": -2.7}, "spread_in_decades": 2.7, "rate_over_that_with_D_for_every_moving_H": 2.7}, "reverse at 125 °C": {"log10_per_second": {"HSE06": 0.9, "HISS": -1.5, "r²SCAN": 1.1, "r²SCAN+rVV10": 1.3, "RPBE": 3.3}, "spread_in_decades": 4.8, "rate_over_that_with_D_for_every_moving_H": 2.0}, "reverse at 400 °C": {"log10_per_second": {"HSE06": 6.0, "HISS": 4.6, "r²SCAN": 6.2, "r²SCAN+rVV10": 6.3, "RPBE": 7.4}, "spread_in_decades": 2.8, "rate_over_that_with_D_for_every_moving_H": 2.0}}, "electrons_in_HSE06": {"gap of Si, eV": 1.13, "start": {"iao_charges": {"H245": -0.19, "N246": -0.7, "H247": 0.33, "H248": 0.31, "H249": 0.32, "Si175": 1.38}}, "top": {"iao_charges": {"H245": -0.17, "N246": -0.88, "H247": 0.3, "H248": 0.3, "H249": 0.23, "Si175": 1.53}}, "end": {"iao_charges": {"H245": 0.01, "N246": -0.93, "H247": 0.3, "H248": 0.3, "H249": -0.01, "Si175": 1.55}}}, "ends_in_HSE06": {"start": [{"atom": "H245", "bonds_angstrom": {"Si175": 1.44}}, {"atom": "N246", "bonds_angstrom": {"H247": 1.013, "H248": 1.014, "H249": 1.017, "Si4": 1.97}, "bond_angles_degrees": [104.3, 107.4, 107.9, 108.1, 109.4, 118.8]}, {"atom": "H247", "bonds_angstrom": {"N246": 1.013}}, {"atom": "H248", "bonds_angstrom": {"N246": 1.014}}, {"atom": "H249", "bonds_angstrom": {"N246": 1.017}}, {"atom": "Si175", "bonds_angstrom": {"H245": 1.44, "O232": 1.673, "N151": 1.687, "N160": 1.747}, "bond_angles_degrees": [96.7, 104.2, 106.5, 111.6, 117.2, 119.5]}], "end": [{"atom": "H245", "bonds_angstrom": {"H249": 0.735}}, {"atom": "N246", "bonds_angstrom": {"H248": 0.999, "H247": 1.0, "Si175": 1.667}, "bond_angles_degrees": [116.1, 118.9, 124.9]}, {"atom": "H247", "bonds_angstrom": {"N246": 1.0}}, {"atom": "H248", "bonds_angstrom": {"N246": 0.999}}, {"atom": "H249", "bonds_angstrom": {"H245": 0.735}}, {"atom": "Si175", "bonds_angstrom": {"N246": 1.667, "O232": 1.693, "N151": 1.728, "N160": 1.762}, "bond_angles_degrees": [94.0, 95.2, 100.3, 106.2, 126.7, 138.8]}]}, "near_atoms_in_HSE06_angstrom": {"start": {"H249": [-0.42, 0.06, 1.03], "H245": [-0.26, -0.38, -0.62], "N246": [-0.36, -0.41, 1.93], "Si175": [0.09, -1.76, -0.84], "H247": [0.61, -0.66, 2.03], "O243": [-1.6, 1.2, 0.01], "H248": [-0.9, -1.26, 1.88], "O232": [1.35, -1.83, 0.26], "Si193": [-1.34, 1.58, -1.56], "O222": [-1.08, 0.36, -2.59], "O229": [0.39, 1.73, 2.51], "N151": [0.44, -1.83, -2.49], "N126": [0.04, 2.61, -1.47], "Si186": [0.27, -0.29, -3.16], "Si214": [-2.78, 1.0, 1.1], "H172": [3.1, -0.62, -0.29], "N160": [-1.27, -2.83, -0.58], "O228": [1.45, 0.65, -2.7], "N164": [2.0, 2.63, 0.54], "N171": [3.23, 0.33, -0.6], "O242": [-3.29, -0.55, 0.82], "Si187": [3.26, 1.51, 0.64], "Si179": [1.72, 3.11, -1.14], "Si198": [1.41, -3.17, 1.21], "Si4": [-0.78, 0.88, 3.36], "Si219": [2.97, 0.81, -2.21], "N154": [-2.47, 0.99, 2.77], "O233": [3.29, 0.63, 2.03], "N144": [-0.15, -3.39, 1.98], "Si192": [-0.66, -4.07, 0.46], "Si201": [-2.61, -2.97, -1.68], "N162": [1.03, -4.3, -0.03], "Si2": [-0.82, -3.13, 3.61], "Si10": [-0.34, -1.07, 4.79]}, "top, those over 0.1 Å from the start": {"H249": [0.0, 0.0, 0.0], "H245": [0.57, 0.02, -0.73], "N246": [-0.58, -0.89, 0.9], "Si175": [0.12, -1.69, -0.59], "H247": [0.05, -0.94, 1.67], "O243": [-1.67, 1.31, -0.02], "H248": [-1.52, -1.14, 1.18], "O232": [1.56, -1.94, 0.24], "O222": [-1.08, 0.3, -2.46], "O229": [0.25, 1.54, 2.39], "N151": [0.46, -1.77, -2.32], "N160": [-1.22, -2.9, -0.64], "O228": [1.47, 0.72, -2.78], "Si4": [-0.85, 1.08, 3.53], "Si10": [-0.32, -1.02, 4.66]}, "end, those over 0.1 Å from the start": {"H249": [0.66, 0.69, -0.39], "H245": [1.23, 0.24, -0.27], "N246": [-0.7, -0.94, 0.48], "Si175": [0.05, -1.87, -0.68], "H247": [-0.28, -0.16, 0.96], "O243": [-1.69, 1.38, 0.04], "H248": [-1.66, -1.11, 0.69], "O232": [1.53, -1.96, 0.13], "O222": [-1.04, 0.31, -2.4], "O229": [0.25, 1.48, 2.36], "N151": [0.43, -1.78, -2.36], "H172": [3.26, -0.62, -0.34], "N160": [-1.22, -3.08, -0.7], "N171": [3.35, 0.34, -0.63], "O242": [-3.37, -0.5, 0.89], "Si4": [-0.85, 1.05, 3.53], "Si192": [-0.62, -4.2, 0.44], "N162": [1.07, -4.41, 0.02], "Si2": [-0.83, -3.09, 3.5], "Si10": [-0.33, -1.04, 4.65]}}, "other_routes_in_r²SCAN": ["Its top lies 0.15 eV over the given one's, and in it Si10–N246 also breaks and Si193–N246 also forms.", "Its top lies 0.00 eV over the given one's, and in it Si175–N246 doesn't change as named."], "run_times": ["r²SCAN relaxation in our DFT code (244 atoms): 43 s on 16 vCPUs (AMD EPYC).", "r²SCAN single point with a search for lower states in our DFT code (244 atoms): 87 s on 16 vCPUs (AMD EPYC).", "sketches of the reaction's routes from a model of springs: 3 s on 2 vCPUs (Intel Xeon).", "searches for saddles and their ends with a learned potential, and not DFT (248 atoms): 107 s on one shared H100.", "r²SCAN single point in our DFT code, 4 runs (248 atoms): 50 to 257 s each on 16 vCPUs (Intel Xeon).", "r²SCAN relaxation of a reaction's end in our DFT code, 8 runs (248 atoms): 70 to 161 s each on 16 vCPUs (AMD EPYC, Intel Xeon).", "search of the reaction's routes with the learned potential PET-MAD (248 atoms): 1,345 s on 16 vCPUs (AMD EPYC).", "r²SCAN elastic band in our DFT code, 3 runs (248 atoms): 929 to 1,220 s each on 16 vCPUs (AMD EPYC).", "r²SCAN relaxation of a reaction's end in our DFT code, 2 runs (248 atoms): 12 to 15 s each on one H100.", "r²SCAN elastic band in our DFT code (248 atoms): 48 s on one H100.", "r²SCAN single point with a search for lower states in our DFT code, 3 runs (248 atoms): 14 s each on one H100.", "HSE06 relaxation in our DFT code (244 atoms): 251 s on 16 vCPUs (AMD EPYC).", "HSE06 single point with a search for lower states in our DFT code (244 atoms): 364 s on 32 vCPUs (AMD EPYC).", "HSE06 relaxation of a reaction's end in our DFT code, 2 runs (248 atoms): 15 to 17 s each on one H100.", "HSE06 elastic band in our DFT code (248 atoms): 101 s on one H100.", "HSE06 single point with a search for lower states in our DFT code, 3 runs (248 atoms): 29 to 31 s each on one H100.", "HISS single point with a search for lower states in our DFT code, 3 runs (248 atoms): 49 to 56 s each on one H100.", "HISS single point with a search for lower states in our DFT code (244 atoms): 365 s on 32 vCPUs (AMD EPYC).", "RPBE single point with a search for lower states in our DFT code, 3 runs (248 atoms): 11 to 14 s each on one H100.", "RPBE single point with a search for lower states in our DFT code (244 atoms): 56 s on 16 vCPUs (AMD EPYC).", "r²SCAN+rVV10 single point with a search for lower states in our DFT code, 3 runs (248 atoms): 11 to 14 s each on one H100.", "r²SCAN+rVV10 single point with a search for lower states in our DFT code (244 atoms): 101 s on 16 vCPUs (AMD EPYC).", "r²SCAN displacements of hydrogen in our DFT code, 3 runs (248 atoms): 292 to 505 s each on 16 vCPUs (AMD EPYC, Intel Xeon)."]}